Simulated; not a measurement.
{"formula": "Ca3Pt3Al8", "space_group": "C2/m", "property": "relaxed structure and formation energy", "method": {"name": "r²SCAN", "program": "dft", "known_error": "On alloys and other crystals with few anions or none in our tests, it missed measured formation enthalpies by 0.05 eV per atom and volumes by 1.5% on average. Its competing phases and elements may have used any of our builds. Put on one zero, their energies agreed within 0.13 meV per atom in nine of ten, but about one magnetic run in fifty ended in another state."}, "notes": ["A learned potential took the relaxation's first steps, and DFT finished it. No distortion of lower symmetry was looked for, except any that an order of spins or orbitals brings, so the crystal may be unstable against one.", "The values with spin–orbit coupling rest on a further run, with no atom moved. All the others leave it out.", "The hull is built from a list of measured and predicted phases of these elements, in the same method. Most of those were relaxed by a learned potential and then loosely by DFT, which in a few left the potential's cell as it was.", "In our tests the cohesive energies of 22 transition metals missed by 0.4 eV per atom on average, and a compound carries its elements' errors in proportion.", "The states at the Fermi level are averaged over about 0.1 eV.", "A label such as Ca1 counts that element's sites, in the structure's order.", "The formation energy is relative to fcc Ca, fcc Pt and fcc Al.", "Our list of phases has no other structure of this formula, so none was compared."], "structure": {"cell": {"a": 15.752, "b": 4.42, "c": 9.008, "beta": 123.91}, "sites": [["Ca", "2a", 0, 0, 0], ["Ca", "4i", 0.2858, 0, 0.2949], ["Pt", "2c", 0, 0, 0.5], ["Pt", "4i", 0.3426, 0, 0.9994], ["Al", "4i", 0.1331, 0, 0.423], ["Al", "4i", 0.1457, 0, 0.8524], ["Al", "4i", 0.3467, 0, 0.7219], ["Al", "4i", 0.4937, 0, 0.3269]], "relaxed_in": "r²SCAN", "before_relaxation": {"source": "a calculated one from the Alexandria database", "space_group": "C2/m", "cell": {"a": 15.817, "b": 4.454, "c": 9.073, "beta": 124.32}, "sites": [["Ca", "2a", 0, 0, 0], ["Ca", "4i", 0.2856, 0, 0.2935], ["Pt", "2c", 0, 0, 0.5], ["Pt", "4i", 0.3451, 0, 0.9991], ["Al", "4i", 0.1337, 0, 0.4239], ["Al", "4i", 0.1469, 0, 0.8551], ["Al", "4i", 0.3473, 0, 0.7201], ["Al", "4i", 0.4946, 0, 0.3283]]}}, "values": {"formation_energy_eV_per_atom": -0.775, "energy_above_hull_meV_per_atom": 85, "cohesive_energy_eV_per_atom": 4.49, "band_gap_eV": 0.0, "states_at_fermi_level_per_eV_per_atom": 0.28, "unenhanced_sommerfeld_coefficient_mJ_per_K2_per_mol_of_atoms": 0.66, "density_g_per_cm3": 5.88, "volume_Å3_per_atom": 18.59, "magnetic_order": "none", "formation_energy_with_spin_orbit_eV_per_atom": -0.768, "band_gap_with_spin_orbit_eV": 0.0, "states_at_fermi_level_with_spin_orbit_per_eV_per_atom": 0.28, "dimensions_of_bonding": 3, "is_polar": false, "nearest_neighbours_Å": {"Pt–Al": 2.53, "Ca–Al": 2.98}, "neighbours": {"Ca1": "8 Al (2 at 3.16, 4 at 3.20 and 2 at 3.23 Å), 4 Pt at 3.32 Å and 2 Ca at 3.74 Å [4 more Al at 3.73 Å]", "Ca2": "11 Al at 2.98 to 3.41 Å, 5 Pt (2 at 3.17, 1 at 3.25 and 2 at 3.57 Å) and 1 Ca at 3.74 Å", "Pt1": "8 Al (2 at 2.55, 4 at 2.67 and 2 at 2.69 Å) [distorted cube]", "Pt2": "5 Al at 2.53 to 2.61 Å and 5 Ca (2 at 3.17, 1 at 3.25 and 2 at 3.32 Å)", "Al1": "1 Pt at 2.55 Å, 5 Al (2 at 2.67, 2 at 2.89 and 1 at 2.91 Å) and 4 Ca (2 at 3.06, 1 at 3.16 and 1 at 3.20 Å)", "Al2": "4 Pt (2 at 2.53, 1 at 2.61 and 1 at 2.69 Å), 2 Al at 2.89 Å and 4 Ca (2 at 3.07, 1 at 3.23 and 1 at 3.31 Å)", "Al3": "1 Pt at 2.54 Å, 4 Al (2 at 2.67, 1 at 2.78 and 1 at 2.91 Å) and 5 Ca (2 at 2.98, 2 at 3.20 and 1 at 3.41 Å)", "Al4": "3 Pt (1 at 2.56 and 2 at 2.67 Å), 6 Al (1 at 2.78, 4 at 2.89 and 1 at 3.01 Å) and 2 Ca at 3.12 and 3.24 Å"}, "shortest_distances_of_other_pairs_Å": {"Pt–Pt": 3.66}, "lowest_mixture_of_other_formulas": [{"formula": "Ca2Pt3Al9", "space_group": "Cmcm", "share_of_atoms": 0.5, "formation_energy_eV_per_atom": -0.869}, {"formula": "CaPtAl2", "space_group": "Cmcm", "share_of_atoms": 0.286, "formation_energy_eV_per_atom": -0.933, "structure_is_by_analogy": true}, {"formula": "Ca2PtAl3", "space_group": "P6_3/mmc", "share_of_atoms": 0.214, "formation_energy_eV_per_atom": -0.747, "structure_is_from": "Alexandria"}], "energy_above_that_mixture_meV_per_atom": 85}, "notes_on_the_results": {"notes": ["No moments survive from a start with parallel spins.", "Its electrons could fill whole bands, but these overlap the next by at least 1.47 eV."]}, "run_times": {"relaxation_and_ground_state": ["The learned potential PET-MAD, first guess at the structure, which DFT may not use (14 atoms): 17 s on 4 vCPUs (AMD EPYC).", "r²SCAN single point, 2 runs (14 atoms): 15 s (135 k-points, light settings) and 28 s (40 k-points, spin-polarised) on 4 vCPUs (Intel Xeon).", "r²SCAN single point, 2 runs (14 atoms): 5 s (135 k-points, spin-polarised, light settings) and 12 s (360 k-points) on 16 vCPUs.", "r²SCAN relaxation (14 atoms, 144 k-points, 6 steps): 14 s on 16 vCPUs (Intel Xeon).", "r²SCAN single point with band energies (14 atoms, 189 k-points, bands at 270 k-points): 29 s on 16 vCPUs (Intel Xeon).", "r²SCAN single point with density of states (14 atoms, 108 k-points, 864-point k-mesh for the density of states): 14 s on 16 vCPUs (Intel Xeon).", "r²SCAN+SOC single point with density of states (14 atoms, 108 k-points, 864-point k-mesh for the density of states): 1.7 min on 16 vCPUs (Intel Xeon).", "Together these used 51 vCPU-minutes."]}}